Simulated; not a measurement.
{"formula": "Na8AmSi6O18", "space_group": "R-3m", "property": "effective masses", "method": {"name": "r²SCAN without spin–orbit coupling or phonons, as the bare bands' conductivity masses, averaged over each edge's carriers at 300 K", "program": "The DFT code and BoltzTraP2 26.3.1"}, "notes": ["A carrier's mass is the harmonic mean over directions.", "The distance to the next band is the least at one k-point, among the states within 0.1 eV of the edge.", "A density-of-states mass is that of one band with both spins which would hold as many carriers.", "The moments are held in their order, which a real crystal may have lost at 300 K. Another order, even of nearly the same energy, can halve or double a heavy mass.", "Values are capped at 50 mₑ. A heavier mass is only rough, and the interpolation's noise can make it far too light.", "In reality an actinide's 5f bands are much changed by spin–orbit coupling and by correlation, which are left out, so the figures for any edge that is made of them are only a rough guide.", "Coordinates of k are in the reciprocal axes of the conventional cell.", "The remaining notes are on the crystal's structure and ground state.", "Nearly all the compounds of Am from which the hull is built are copies of like elements' compounds, so a missing competing phase is likelier than usual.", "A partly filled 5f shell has several states in r²SCAN, and a calculation can end in one that is up to 0.1 eV per atom above the lowest, with another gap and another ranking of the magnetic orders. In our tests against measurement, r²SCAN bound trivalent americium too weakly, by about 0.8 eV for each Am atom, and tetravalent by 0.4. So it can make americium divalent where it really isn't.", "r²SCAN puts the filled 5f levels of americium too high and the empty ones too low, so the real gap may be much wider than r²SCAN's, as it was by 1.5 to 2 eV in our tests of three dioxides.", "With spin–orbit coupling a gap in r²SCAN is usually too narrow, so it needn't be nearer the real one than the gap without.", "r²SCAN can choose the wrong magnetic order, or give one to a crystal that really has none."], "caution": "Some of these results are doubtful; see the notes after them.", "values": {"electron_mass_mₑ": 21, "electron_masses_by_direction_mₑ": {"in the ab plane": 16, "along c": "over 50"}, "electron_density_of_states_mass_mₑ": 11, "effective_density_of_conduction_states_at_300_K_per_cm3": 8.6e+20, "conduction_bottom_at": "zone-boundary point k = (0.5, 0, 0.5)", "distance_to_the_next_conduction_band_of_its_spin_eV": 0.0, "distance_to_the_conduction_bottom_of_the_other_spin_eV": 1.89, "hole_mass_mₑ": 18, "hole_masses_by_direction_mₑ": {"in the ab plane": 18, "along c": 20}, "hole_density_of_states_mass_mₑ": 10, "effective_density_of_valence_states_at_300_K_per_cm3": 8.1e+20, "valence_top_at": "near k = (0.14, 0.14, 0)", "distance_to_the_next_valence_band_of_its_spin_eV": 0.26, "distance_to_the_valence_top_of_the_other_spin_eV": 0.98}, "structure": {"cell": {"a": 10.374, "c": 13.394}, "sites": [["Na", "6c", 0, 0, 0.2509], ["Na", "9d", 0.5, 0, 0.5], ["Na", "9e", 0.5, 0, 0], ["Am", "3a", 0, 0, 0], ["Si", "18h", 0.1513, 0.8487, 0.5661], ["O", "18g", 0.2529, 0, 0.5], ["O", "18h", 0.092, 0.908, 0.1099], ["O", "18h", 0.1158, 0.8842, 0.6742]], "relaxed_in": "r²SCAN", "starting_structure": "a guess, made by putting other elements into another crystal's structure, with its cell estimated from like compounds, by learned potentials and a fit to DFT's volumes"}, "ground_state": {"method": "r²SCAN", "program": "dft", "energy_above_hull_meV_per_atom": 14, "magnetic_order": "ferromagnetic", "kind_of_order_is_decided_in_this_method": false}, "notes_on_the_results": {"notes": ["Spin–orbit coupling, which is left out, takes much of r²SCAN's gap, so the real masses may be far from these, and even several times lighter.", "Electrons, whose edge lies at the zone-boundary point k = (0.5, 0, 0.5): 16.0 mₑ in the ab plane and 52 along c, with a harmonic mean of 20.8. Their density-of-states mass, that of one band with both spins which would hold as many carriers as all their valleys do, is 10.5 mₑ. At the edge's own wavevector, the next band of its spin lies 0.08 eV higher. Among the states within 0.1 eV of the edge, that vertical distance falls to zero. The other spin's edge lies about 1.89 eV higher.", "HSE06 puts the valence top at zone-boundary point k = (0.5, 0, 0.5), so the holes' masses may differ from these.", "The gap of these bands, 1.00 eV, is well under HSE06's, 2.86, so their edges may be other states than the real ones, or have other shapes.", "The remaining notes are on the crystal's structure and ground state.", "The ground state's moments on americium are the spins alone, without the orbital moments that spin–orbit coupling brings. The real moments on americium, and their order, may be quite different, or they may vanish.", "The magnetic order is undecided, since the lowest states are too close to rank with confidence. The spins lie 7.5 Å or more apart and hardly couple, so they would be paramagnetic at all but the lowest temperatures."], "on_the_method": {"known_error": "We have no test on magnets or on bands as narrow as its electrons' and holes', whose masses depend strongly on the functional, and whose real carriers often hop as small polarons."}}, "run_times": {"this_property": ["r²SCAN single point with band energies, 5 runs (33 atoms, 128 k-points, spin-polarised): from 44 s (bands at 1 k-point) to 6.5 min (bands at 320 k-points) on 16 vCPUs (Intel Xeon), summing to 13 min.", "BoltzTraP2, band interpolation and Boltzmann transport (33 atoms, 4 bands, 101 irreducible k-points): 3 s on 4 vCPUs (AMD EPYC).", "Together these used 3.4 vCPU-hours."]}}